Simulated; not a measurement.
{"formula": "Y2MgRu2", "space_group": "Immm", "property": "a calculation that gave no result", "of": {"calculation": "magnetocrystalline anisotropy", "settings": {"functional": "r2SCAN", "self-consistent": false}}, "method": {"name": "magnetocrystalline anisotropy, for the crystal as relaxed in r²SCAN", "program": "dft"}, "caution": "The crystal's structure or ground state is in some doubt; see the notes after the results.", "structure": {"cell": {"a": 4.411, "b": 5.725, "c": 8.354}, "sites": [["Y", "4i", 0, 0, 0.2944], ["Mg", "2b", 0, 0.5, 0.5], ["Ru", "4g", 0, 0.2858, 0]], "relaxed_in": "r²SCAN", "starting_structure": "a calculated one from the Alexandria database"}, "ground_state": {"method": "r²SCAN", "program": "dft", "energy_above_hull_meV_per_atom": 20, "magnetic_order": "antiferromagnetic", "kind_of_order_is_decided_in_this_method": false}, "notes_on_the_results": {"notes": ["The anisotropy is not settled, since the spins' response to spin–orbit coupling could not be solved.", "The remaining notes are on the crystal's structure and ground state.", "The magnetic order is undecided, since the lowest states are too close to rank with confidence. DFT often gives a metal weak moments that the real one lacks, so this one's may not be real.", "The ground state leaves out spin–orbit coupling, which is strong on Ru, and can change or remove the moments, and with them the order and any gap."]}, "run_times": {"this_calculation": ["r²SCAN single point with force-theorem magnetic anisotropy, stopped by an error (10 atoms, 196 k-points, spin-polarised): 53 s on 16 vCPUs (AMD EPYC)."]}}